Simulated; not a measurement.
{"formula": "KIrAsO6", "space_group": "P312", "property": "magnetic ground state among collinear orders", "method": {"name": "r²SCAN", "program": "dft", "known_error": "On insulators without a U in our tests, it told rightly whether a magnet has a net moment or is an antiferromagnet in 124 of 135, missed measured ordered moments by 0.4 μB on average, and gave an order to 9 of 22 that really have none. Its competing phases and elements may have used any of our builds. Put on one zero, their energies agreed within 0.13 meV per atom in nine of ten, but about one magnetic run in fifty ended in another state."}, "notes": ["The moments are spins alone, and a site's is that within a sphere whose radius is about 0.4 of its atom's shortest bond. That holds only a third to three quarters of a 4d or 5d ion's spin.", "The values with spin–orbit coupling rest on a further run, with no atom moved and the spins started along c. All the others leave it out.", "The magnetic orders were compared without spin–orbit coupling, which is strong on Ir, and can change which is lowest."], "caution": "Some of these results are doubtful; see the notes after them.", "structure": {"cell": {"a": 5.017, "c": 6.02}, "sites": [["K", "1a", 0, 0, 0], ["Ir", "1d", "1/3", "2/3", 0.5], ["As", "1f", "2/3", "1/3", 0.5], ["O", "6l", 0.3817, 0.0122, 0.3277]], "relaxed_in": "r²SCAN", "starting_structure": "a calculated one from the Alexandria database"}, "values": {"magnetic_order": "antiferromagnetic", "kind_of_order_is_decided_in_this_method": false, "net_moment_μB_per_formula_unit": 0.0, "site_moments_μB": {"Ir": [1.02, -1.02], "O": [0.17, -0.17]}, "with_spin_orbit": {"sizes_of_spin_moments_μB": {"Ir": 0.93, "O": 0.16}}, "without_it_on_the_same_k_points": {"sizes_of_spin_moments_μB": {"Ir": 1.02, "O": 0.17}}, "list_of_orders": [{"order": "the ground state's order (spins opposed in 2/3 of the Ir–Ir pairs at 5.02 Å and none at 6.02 Å)", "energy_meV_per_magnetic_atom": -69}, {"order": "spins opposed in 2/3 of the Ir–Ir pairs at 5.02 Å and all at 6.02 Å", "energy_meV_per_magnetic_atom": -69}, {"order": "spins opposed in none of the Ir–Ir pairs at 5.02 Å and all at 6.02 Å", "energy_meV_per_magnetic_atom": -0.4}, {"order": "parallel spins", "energy_meV_per_magnetic_atom": 0}]}, "ground_state": {"method": "r²SCAN", "program": "dft", "energy_above_hull_meV_per_atom": 54}, "notes_on_the_results": {"notes": ["By their coarse meshes of k-points, the list's energies can be several meV off.", "The magnetic order is undecided, since the states that were compared may fill their orbitals differently. The values are for the one that ends lowest. Spins are opposed in 2/3 of the Ir–Ir pairs at 5.02 Å and in none at 6.02 Å. The spins form alternating (100) layers, 4.3 Å apart.", "This is the lowest state found from seven collinear starts. The list's distances and energies, per Ir, are from rougher runs with fewer k-points, on the structure relaxed from parallel spins. With the two compared states relaxed and with the full k-points, this state lies 71 meV per Ir below parallel spins. The list leaves out the state without moments, which lies at +298. In the list, the states at −0.4 and 0 are metals.", "The starting structure's symmetry leaves electrons in a partly filled degenerate level, which this order's lower symmetry splits. Parallel spins weren't found with it split alike, so the difference between the two isn't a coupling of spins alone.", "Without a U, the gap in r²SCAN of a compound with moments on an open d shell can be several times too narrow."]}}